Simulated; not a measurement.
{"formula": "Sc4Co7Ge6", "space_group": "Im-3m", "property": "magnetic ground state among collinear orders", "method": {"name": "r²SCAN", "program": "dft", "known_error": "On metals of V to Ni other than oxides and halides in our tests, it told rightly whether a magnet has a net moment or is an antiferromagnet in 82 of 96, made strong magnets' net moments 14% too large on average, and gave moments to 13 of 22 that have no magnetic order. Its competing phases and elements may have used one too. Put on one zero, their energies agreed within 0.13 meV per atom in nine of ten, but about one magnetic run in fifty ended in another state."}, "notes": ["The moments are spins alone, and a site's is that within a sphere whose radius is about 0.4 of its atom's shortest bond.", "A label such as Co2 counts that element's sites, in the structure's order.", "r²SCAN can give a metal moments that are too large, or that the real one lacks, and can choose the wrong order."], "caution": "Some of these results are doubtful; see the notes after them.", "values": {"magnetic_order": "antiferromagnetic", "kind_of_order_is_decided_in_this_method": true, "net_moment_μB_per_formula_unit": 0.0, "site_moments_μB": {"Co2": [0.88, -0.88, 0.82, -0.82], "Ge": [0.04, -0.04, 0.0]}, "list_of_orders": [{"order": "the ground state's order (spins opposed in 1/3 of the Co2–Co2 pairs at 2.76 Å and all at 5.52 Å)", "energy_meV_per_magnetic_atom": -15.9}, {"order": "spins opposed in none of the Co2–Co2 pairs at 2.76 Å, all of the Co1–Co2 pairs at 4.36 Å and none of the Co2–Co2 pairs at 5.52 Å", "energy_meV_per_magnetic_atom": 0}, {"order": "spins opposed in all of the Co2–Co2 pairs at 2.76 Å and all at 5.52 Å (0.6 μB on only 6/7 of the Co)", "energy_meV_per_magnetic_atom": 22}]}, "structure": {"cell": {"a": 7.806}, "sites": [["Sc", "8c", 0.25, 0.25, 0.25], ["Co", "2a", 0, 0, 0], ["Co", "12d", 0.25, 0, 0.5], ["Ge", "12e", 0.3155, 0, 0]], "relaxed_in": "r²SCAN", "starting_structure": "a calculated one from the Materials Project"}, "ground_state": {"method": "r²SCAN", "program": "dft", "energy_above_hull_meV_per_atom": 0}, "notes_on_the_results": {"notes": ["By their coarse meshes of k-points, the list's energies can be several meV off.", "Spins are opposed in 1/3 of the Co2–Co2 pairs at 2.76 Å and in none at 3.90 Å.", "This is the lowest state found from 15 collinear starts. The list's distances and energies, per magnetic atom, are from rougher runs with fewer k-points, on the structure relaxed from parallel spins. With the two compared states relaxed and with the full k-points, this state lies 15.5 meV per magnetic atom below the state that parallel spins led to. Some spins of a parallel start turned over by themselves, so there is no relaxed parallel state to compare with. The list leaves out further states, from +22 up. The atoms that count as magnetic here are 6/7 of the Co.", "By our own fit to the orders' energies, the couplings compete. So a non-collinear order, which this search leaves out, is likely to be lower.", "In its magnetic order, a distortion strains the crystal by up to 0.2%, which is averaged out in the structure that is given."]}}